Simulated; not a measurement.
{"formula": "Hf3Zr3GeSb2", "space_group": "P-62m", "property": "Mössbauer parameters", "of": {"nucleus": "121Sb"}, "method": {"name": "r²SCAN", "program": "dft", "known_error": "In our tests its isomer shifts missed 16 measured ones by 0.5 mm/s on average, and its quadrupole couplings missed 83 measured ones of various elements, three of them Sb's, by 10% in the median."}, "notes": ["The parameters are for atoms at rest. Velocities are for the γ ray of 37.13 keV. The coupling is eQVzz, for the ground level's tabulated quadrupole moment Q of −543 mb (Stone, IAEA, INDC(NDS)-0833, 2021).", "The isomer shift is against InSb, from the density at the nucleus by a straight line that is fitted to the measured shifts of 16 sites. In our tests that line put InSb itself at +0.47 mm/s, and not at zero. How well it ranks similar crystals hasn't been tested.", "Spin–orbit coupling is left out, which can move the gradients at and beside Hf and Sb. In our tests it moved some heavy elements' by next to nothing, and Bi's in Bi₂Se₃ by over half."], "structure": {"cell": {"a": 7.549, "c": 3.92}, "sites": [["Hf", "3f", 0.3974, 0, 0], ["Zr", "3g", 0.754, 0, 0.5], ["Ge", "1a", 0, 0, 0], ["Sb", "2d", "1/3", "2/3", 0.5]], "relaxed_in": "r²SCAN", "starting_structure": "a calculated one from the Open Quantum Materials Database"}, "values": {"sites": {"Sb": {"isomer_shift_mm_per_s": 2.43, "quadrupole_coupling_mm_per_s": -1.8, "Vzz_1e21_V_per_m2": 4.11, "asymmetry": 0, "Vzz_axis": "along c"}}}, "ground_state": {"method": "r²SCAN", "program": "dft", "energy_above_hull_meV_per_atom": 96, "magnetic_order": "none"}, "notes_on_the_results": {"notes": ["By Löwdin's projections, Sb's valence shell holds 1.43 s and 3.72 p electrons, of which the p orbital along the axis of Vzz holds 1.23 electrons, and the two across it 1.25 each on average. These counts move charge from anions to cations, so they compare only between sites with like neighbours, and to about 0.03 electron. In our tests an imbalance of under 0.2 electron followed the gradient poorly. In a few test crystals an s electron was worth about −19 mm/s of shift, and a p electron +1.", "The remaining notes are on the crystal's structure and ground state.", "The crystal lies 96 meV per atom above another structure of this formula, one from OQMD in space group P-62m too but with its atoms arranged differently."]}, "run_times": {"this_property": ["r²SCAN single point with electric field gradients (9 atoms, 2,541 k-points): 42 s on 16 vCPUs (Intel Xeon).", "r²SCAN single point with electric field gradients (9 atoms, 1,296 k-points): 2.8 min on 4 vCPUs (Intel Xeon).", "r²SCAN single point (9 atoms, 637 k-points): 2.2 min on 4 vCPUs (Intel Xeon).", "Together these used 31 vCPU-minutes."]}}